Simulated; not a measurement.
{"material": "Fm-3m HfN(100) on Pm-3m TmTl(100)", "family": "joints between two conductors", "design": {"substrate": "TmTl", "film": "HfN", "fit": 1}, "method": "One abrupt interface between two stoichiometric slabs in vacuum, at 0 K, with the film strained to the substrate. Indices are on the axes of each space group's standard setting. Each crystal was relaxed beforehand in r²SCAN+rVV10 in VASP. The learned potential PET-MAD ranked its faces and endings, and with D3 chose the arrangement, and but for magnetic metals and some other magnets set the film's thinning and inner displacements and each slab's far face, which DFT holds as they are. r²SCAN+rVV10 in our DFT code (PAW, 480 eV, dipole correction) relaxed up to 6 Å on each side of the interface, and the same atoms of each slab alone, for up to three pairs of endings. The values are those of the pair with the highest work of separation less the cost of its two cuts, which is the potential's less what the bare slabs gain in DFT.", "check_against_measurements": {"summary": "The works were compared with published values for 30 pairs. The 6 pairs of solid elements, whose values rest on estimated surface energies, were 0.27 J/m² off (root mean square), but the 24 of a metal on a carbide, nitride or boride, mostly measured as liquid drops and then raised by 28% (the median by which the solid metals' calculated surface energies exceed their liquids' measured surface tensions), were 1.3 J/m² too high on average, and their differences hardly beat predicting none (1.15 against 1.26 J/m²). The work functions of 41 faces, nearly all of elements, were 0.31 eV off, and 0.11 eV too low on average. Works between other compounds, and the distance, are unchecked. About a fifth of the library was added after this comparison: most of its magnets, ordered alloys and semimetals, every crystal of over 24 atoms, and those with Pr, Nd or a noble gas.", "properties": {"work of separation": {"bar": "missed, with an error in a change of 1.18 J/m², against a bar of 0.45 and 1.44 for predicting no change", "least_change_taken_as_resolved": "1.45 J/m²"}, "contact potential": {"bar": "missed, with an error in a change of 0.41 eV, against a bar of 0.30 and 0.82 for predicting no change", "least_change_taken_as_resolved": "0.45 eV"}}}, "known_limit": "Where our DFT code holds a lanthanide's 4f shell in the core, it uses pslibrary's PAW files with an added f projector. That projector was set by agreement with VASP, so a repeat in VASP isn't wholly independent.", "warnings": ["The 4f electrons of Tm are held in the core, as for a trivalent atom, by pslibrary's PAW files with an added f projector that was set by agreement with VASP.", "Nothing tests how far the two crystals would react in time, or whether this interface could be grown. Other faces, endings or oxygen contents can give very different values."], "caution": "Some of these results are doubtful; see the notes after them.", "substrate": {"formula": "TmTl", "space_group": "Pm-3m", "lattice_lengths_A": [3.707, 3.707, 3.707], "face": "(100)", "cells_in_the_ending": 1, "outer_planes_before_relaxing": "Tm, Tl at 1.9 Å", "on_the_relaxed_bare_face": "each element's outermost atom lies at a depth of 0.0 Å for Tm and 1.7 Å for Tl", "bare_work_function_eV": 3.49}, "film": {"formula": "HfN", "space_group": "Fm-3m", "lattice_lengths_A": [4.514, 4.514, 4.514], "face": "(100)", "cells_in_the_ending": 1, "outer_planes_before_relaxing": "HfN, HfN at 2.3 Å", "on_the_relaxed_bare_face": "each element's outermost atom lies at a depth of 0.0 Å for N and 0.1 Å for Hf", "note": "The lattice lengths are the unstrained crystal's, and the bare levels the strained film's.", "bare_work_function_eV": 2.19}, "fit": "5 cells of HfN(100) on 4 of TmTl(100), with [031] along [010], in 55.0 Å² and 92 atoms; the film is strained by +3.9% and +3.9% in the plane and −1.1% along its normal", "values": {"work_of_separation_J_per_m2": 2.58, "shortest_distance_across_A": 2.36, "contact_potential_eV": -1.3}, "standard_errors": {}, "definitions": {"work_of_separation_J_per_m2": "The energy to part the interface into two relaxed slabs, with the film still strained.", "shortest_distance_across_A": "The shortest distance between an atom of the substrate and one of the film.", "contact_potential_eV": "The film's work function less the substrate's, on the bare faces that join."}, "search": ["the learned potential PET-MAD, with D3's dispersion, relaxed 32 placings of 2 pairs of endings, and has a work of separation of 2.33 J/m² for this one", "TmTl ends, before relaxing and in one cell of its face, in Tm, Tl at 1.9 Å", "HfN ends, before relaxing and in one cell of its face, in HfN, HfN at 2.3 Å", "the potential has no spin, and was given Y in place of Tm"], "other_endings": ["in the same DFT with TmTl ending in Tl, Tm at 1.9 Å, which ranks 1.03 J/m² behind: contact potential −1.90 eV and work of separation 1.52 J/m², with a bare work function of 4.08 eV for TmTl and N–Tm nearest across (its joined cell's furthest atom, of Tm, moved 2.24 Å; less sure, for a rearranged joined cell and the start of a reaction or of mixing)"], "bonding": "shortest distance across 2.36 Å (N–Tm, the film's atom first); contacts within 1.17 times their covalent radii and 0.7 Å of both atoms' shortest: N–Tm 7.3 per nm² at 2.36–2.38 Å", "structure": {"cell_A": [[7.415, 0.0, 0.0], [0.0, 7.415, 0.0], [0.0, 0.0, 40.32]], "symbols": "Tl Tm Tl Tm Tl Tm Tl Tm Tl Tm Tl Tm Tl Tm Tl Tm Tl Tm Tl Tm Tl Tm Tl Tm Tl Tm Tl Tm Tl Tm Tl Tm Hf N Hf N Hf N Hf N Hf N Hf N Hf N Hf N Hf N Hf N Hf N Hf N Hf N Hf N Hf N Hf N Hf N Hf N Hf N Hf N Hf N Hf N Hf N Hf N Hf N Hf N Hf N Hf N Hf N Hf N", "substrate_atoms": 32, "positions_from_the_learned_potential_A": [[1.85, 1.85, 6.51], [0.0, 0.0, 8.27], [1.86, 1.86, 10.14], [0.0, 0.0, 12.1], [1.85, 1.85, 13.96], [0.03, 7.41, 15.88], [1.91, 1.8, 18.22], [6.79, 0.39, 20.1], [1.85, 5.56, 6.51], [0.0, 3.71, 8.27], [1.86, 5.57, 10.14], [0.0, 3.71, 12.1], [1.85, 5.56, 13.96], [7.41, 3.65, 15.97], [1.79, 5.65, 17.65], [0.55, 4.35, 20.12], [5.56, 1.85, 6.51], [3.71, 0.0, 8.27], [5.57, 1.86, 10.14], [3.71, 0.0, 12.1], [5.56, 1.85, 13.96], [3.71, 0.02, 15.93], [5.57, 1.78, 17.63], [3.35, 6.62, 20.11], [5.56, 5.56, 6.51], [3.71, 3.71, 8.27], [5.57, 5.57, 10.14], [3.71, 3.71, 12.1], [5.56, 5.56, 13.96], [3.65, 3.72, 16.02], [5.62, 5.54, 17.94], [4.53, 3.2, 20.12], [4.92, 3.27, 33.64], [5.66, 5.5, 33.81], [5.66, 5.5, 31.51], [4.92, 3.28, 31.54], [4.92, 3.28, 29.28], [5.66, 5.5, 29.28], [5.66, 5.5, 27.05], [4.92, 3.27, 27.05], [4.91, 3.29, 24.8], [5.66, 5.5, 24.77], [5.66, 5.5, 22.54], [4.85, 3.27, 22.57], [6.4, 0.31, 33.64], [7.15, 2.53, 33.81], [7.14, 2.53, 31.51], [6.4, 0.31, 31.54], [6.4, 0.31, 29.28], [7.14, 2.53, 29.28], [7.13, 2.54, 27.06], [6.4, 0.31, 27.05], [6.41, 0.28, 24.8], [7.13, 2.52, 24.82], [7.11, 2.51, 22.64], [6.47, 0.31, 22.57], [1.95, 1.79, 33.64], [2.7, 4.02, 33.81], [2.69, 4.02, 31.51], [1.95, 1.79, 31.54], [1.95, 1.79, 29.28], [2.69, 4.02, 29.28], [2.7, 4.02, 27.06], [1.95, 1.79, 27.07], [1.95, 1.79, 24.86], [2.68, 4.02, 24.82], [2.68, 4.03, 22.64], [1.95, 1.79, 22.67], [3.44, 6.24, 33.64], [4.18, 1.05, 33.81], [4.18, 1.05, 31.51], [3.44, 6.24, 31.54], [3.43, 6.24, 29.28], [4.17, 1.05, 29.28], [4.18, 1.05, 27.06], [3.43, 6.24, 27.05], [3.45, 6.25, 24.8], [4.18, 1.06, 24.81], [4.2, 1.06, 22.63], [3.44, 6.31, 22.57], [0.47, 4.76, 33.64], [1.21, 6.98, 33.81], [1.21, 6.98, 31.51], [0.47, 4.76, 31.54], [0.47, 4.76, 29.28], [1.21, 6.98, 29.28], [1.21, 6.97, 27.06], [0.47, 4.76, 27.05], [0.45, 4.74, 24.8], [1.22, 6.97, 24.81], [1.23, 6.96, 22.63], [0.47, 4.68, 22.57]], "relaxed_positions_A": [[1.85, 1.85, 6.51], [0.0, 0.0, 8.27], [1.86, 1.86, 10.14], [0.0, 0.0, 12.1], [1.85, 1.85, 13.96], [0.04, 7.42, 15.94], [1.88, 1.84, 18.32], [6.63, 0.36, 20.14], [1.85, 5.56, 6.51], [0.0, 3.71, 8.27], [1.86, 5.57, 10.14], [0.0, 3.71, 12.1], [1.85, 5.56, 13.96], [7.41, 3.64, 16.0], [1.8, 5.64, 17.66], [0.52, 4.51, 20.16], [5.56, 1.85, 6.51], [3.71, 0.0, 8.27], [5.57, 1.86, 10.14], [3.71, 0.0, 12.1], [5.56, 1.85, 13.96], [3.69, 0.06, 15.99], [5.57, 1.8, 17.65], [3.38, 6.45, 20.15], [5.56, 5.56, 6.51], [3.71, 3.71, 8.27], [5.57, 5.57, 10.14], [3.71, 3.71, 12.1], [5.56, 5.56, 13.96], [3.63, 3.72, 16.05], [5.6, 5.54, 17.9], [4.69, 3.23, 20.17], [4.92, 3.27, 33.58], [5.66, 5.5, 33.75], [5.66, 5.5, 31.45], [4.92, 3.27, 31.48], [4.91, 3.27, 29.22], [5.66, 5.5, 29.22], [5.66, 5.5, 26.97], [4.92, 3.28, 27.01], [4.91, 3.28, 24.73], [5.66, 5.5, 24.73], [5.66, 5.5, 22.51], [4.85, 3.25, 22.52], [6.4, 0.31, 33.58], [7.14, 2.53, 33.75], [7.14, 2.53, 31.45], [6.4, 0.31, 31.48], [6.4, 0.31, 29.22], [7.14, 2.53, 29.22], [7.14, 2.53, 26.98], [6.39, 0.3, 27.01], [6.4, 0.3, 24.73], [7.13, 2.53, 24.75], [7.14, 2.51, 22.57], [6.46, 0.33, 22.51], [1.95, 1.79, 33.58], [2.69, 4.01, 33.75], [2.69, 4.01, 31.45], [1.95, 1.79, 31.48], [1.95, 1.79, 29.22], [2.69, 4.01, 29.22], [2.69, 4.01, 26.98], [1.95, 1.79, 27.05], [1.95, 1.79, 24.8], [2.69, 4.02, 24.75], [2.67, 4.01, 22.58], [1.95, 1.79, 22.61], [3.44, 6.24, 33.58], [4.18, 1.05, 33.75], [4.17, 1.05, 31.45], [3.43, 6.24, 31.48], [3.43, 6.24, 29.22], [4.17, 1.05, 29.22], [4.17, 1.05, 26.98], [3.43, 6.23, 27.01], [3.44, 6.24, 24.73], [4.18, 1.05, 24.75], [4.17, 1.06, 22.57], [3.41, 6.3, 22.52], [0.47, 4.75, 33.58], [1.21, 6.98, 33.75], [1.21, 6.98, 31.45], [0.47, 4.75, 31.48], [0.47, 4.76, 29.22], [1.21, 6.98, 29.22], [1.21, 6.98, 26.98], [0.46, 4.76, 27.01], [0.46, 4.75, 24.73], [1.21, 6.97, 24.75], [1.23, 6.98, 22.57], [0.49, 4.69, 22.52]], "largest_force_eV_per_A": 0.053}, "notes_on_the_results": {"warnings": ["The joined cell has rearranged, moving an atom of Tm in TmTl by 1.3 Å, and another search could end elsewhere."]}, "run_times": ["structure search with the learned potential PET-MAD and D3 (92 atoms): 93 s on 16 vCPUs (AMD EPYC).", "r²SCAN+rVV10 relaxation of a slab in our DFT code, 4 runs (32 to 92 atoms): 42 to 183 s each on 16 vCPUs (Intel Xeon).", "r²SCAN+rVV10 single point of a slab in our DFT code, 4 runs (32 to 92 atoms): 48 to 279 s each on 16 vCPUs (Intel Xeon).", "r²SCAN+rVV10 relaxation of a slab in our DFT code (92 atoms): 898 s on 16 vCPUs (Intel Xeon).", "r²SCAN+rVV10 single point of a slab in our DFT code (92 atoms): 1,369 s on 16 vCPUs (Intel Xeon)."]}